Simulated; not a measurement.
{"formula": "YMg3Ag2", "space_group": "C2/m", "property": "orbital make-up of the electronic states", "method": {"name": "r²SCAN, with Löwdin's projections of the states", "program": "our DFT code", "known_error": "In our tests on 61 crystals, our DFT code and VASP agreed within 0.05 eV on a centre and 1 point on a share nine times in ten, but another choice of orbitals often changes a share by 10 to 60% of itself, and typically moves a centre by 0.1 eV, or by 0.3 for an early metal's d and 0.7 for a metal's p."}, "notes": ["Our DFT code projects the states on free atoms' orbitals, made orthogonal by Löwdin's method, and our own script averages over energy, so counts and shares are approximate.", "A shell's centre is the mean energy of the middle 80% of its filled states, over all its element's atoms, and its marks are the means around their 10% and 90% points. Its count includes its share of the bonds, so a formally empty shell has one too.", "Energies are from the Fermi level, and states are counted down to −12 eV, or −17 for Y 4d. A shell may have gaps between its marks, so its centre is a mean and needn't be a level. Weight in a distant band can pull a mark far out, and the centre too.", "Densities of states are of both spins, and are converged to about 5%, except beside narrow peaks and in dips. Those at the Fermi level are averaged over about 0.1 eV, so beside a steep edge they take in its tail.", "The d shell of Y is wide enough to take in part of the neighbours' states, so its weight in the filled states and at the Fermi level can be too high."], "caution": "Some of these results are doubtful; see the notes after them.", "values": {"filled_shells": {"Y 4d": {"electrons_per_atom": 2.4, "centre_eV": -1.71, "lower_mark_eV": -5.1, "upper_mark_eV": -0.2}, "Ag 4d": {"electrons_per_atom": 9.8, "centre_eV": -5.38, "lower_mark_eV": -5.8, "upper_mark_eV": -4.9}}, "states_at_the_fermi_level_per_eV_per_atom": 0.57, "mean_states_per_eV_per_atom_in_ranges_from_the_fermi_level": {"−1.5 to 0 eV": 0.44, "−0.3 to 0 eV": 0.54, "0 to 0.3 eV": 0.54, "0 to 1.5 eV": 0.52}, "shares_at_the_fermi_level_percent": {"Y 4d": 40, "Ag 4d": 2, "the rest": 58}, "states_at_the_fermi_level_per_eV_per_atom_of_its_element": {"Y 4d": 1.35, "Ag 4d": 0.041}}, "structure": {"cell": {"a": 16.296, "b": 4.33, "c": 8.282, "beta": 112.42}, "sites": [["Y", "4i", 0.1186, 0, 0.1516], ["Mg", "4i", 0.053, 0, 0.6884], ["Mg", "4i", 0.3137, 0, 0.1021], ["Mg", "4i", 0.347, 0, 0.5086], ["Ag", "4i", 0.2335, 0, 0.7222], ["Ag", "4i", 0.4929, 0, 0.1627]], "relaxed_in": "r²SCAN", "starting_structure": "a calculated one from the Alexandria database"}, "ground_state": {"method": "r²SCAN", "program": "our DFT code", "energy_above_hull_meV_per_atom": 70, "magnetic_order": "none"}, "notes_on_the_results": {"notes": ["Within 1.5 eV of the Fermi level the density of states, per eV and atom and averaged over about 0.1 eV, is highest (0.58) at +1.30 eV. Within 1.5 eV of the Fermi level it is lowest (0.31) at −1.35 eV.", "The rest of the states lies in shells that aren't named, such as most elements' outer s, or in no orbital, as between the atoms. At the Fermi level it is so large that the named shells are a poor description. Most metals' empty p shells aren't projected on, so their neighbours' counts and shares take in part of that weight."]}, "run_times": {"this_property": ["Our DFT code, r²SCAN single point with density of states (12 atoms, 405 k-points, 2,304-point k-mesh for the density of states): 2.0 min on 16 vCPUs (Intel Xeon)."]}}